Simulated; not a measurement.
{"formula": "Na4PbSi2S6", "space_group": "C2", "property": "effective masses", "method": {"name": "r²SCAN without spin–orbit coupling or phonons, as the bare bands' conductivity masses, averaged over each edge's carriers at 300 K", "program": "The DFT code and BoltzTraP2 26.3.1", "known_error": "Without spin–orbit coupling, masses in compounds of Tl, Pb, Bi, Po or At can be far off, and in our tests on two lead chalcogenides were about four times the measured ones or more."}, "notes": ["A carrier's mass is the harmonic mean over directions.", "The distance to the next band is the least at one k-point, among the states within 0.1 eV of the edge.", "Spin–orbit coupling on its heavy atoms can change the masses markedly.", "Coordinates of k are in the reciprocal axes of the conventional cell.", "The remaining notes are on the crystal's structure and ground state.", "The gap in r²SCAN is typically 20 to 30% too narrow, by our tests.", "With spin–orbit coupling a gap in r²SCAN is usually too narrow, so it needn't be nearer the real one than the gap without."], "values": {"electron_mass_mₑ": 0.73, "electron_masses_by_direction_mₑ": {"at 7° from the normal to the bc plane": 0.51, "along b": 0.59, "at 7° from c": 2.0}, "electron_density_of_states_mass_mₑ": 1.5, "effective_density_of_conduction_states_at_300_K_per_cm3": 4.5e+19, "conduction_bottom_at": "near k = (0.32, 1, −0.2)", "distance_to_the_next_conduction_band_eV": 0.47, "hole_mass_mₑ": 1.1, "hole_masses_by_direction_mₑ": {"at 9° from the normal to the ab plane": 0.53, "at 9° from a": 2.3, "along b": 2.4}, "hole_density_of_states_mass_mₑ": 1.8, "effective_density_of_valence_states_at_300_K_per_cm3": 6e+19, "valence_top_at": "zone-boundary point k = (0, 0, 0.5)", "distance_to_the_next_valence_band_eV": 0.81}, "structure": {"cell": {"a": 6.771, "b": 11.683, "c": 7.647, "beta": 107.28}, "sites": [["Na", "2a", 0, 0, 0], ["Na", "2a", 0, 0.321, 0], ["Na", "2a", 0, 0.6447, 0], ["Na", "2b", 0, 0.4882, 0.5], ["Pb", "2b", 0, 0.1575, 0.5], ["Si", "4c", 0.0514, 0.8223, 0.659], ["S", "4c", 0.2184, 0.8237, 0.251], ["S", "4c", 0.2306, 0.6703, 0.7485], ["S", "4c", 0.2355, 0.9723, 0.75]], "relaxed_in": "r²SCAN", "starting_structure": "a calculated one from the Open Quantum Materials Database"}, "ground_state": {"method": "r²SCAN", "program": "dft", "energy_above_hull_meV_per_atom": 0, "magnetic_order": "none"}, "run_times": {"this_property": ["r²SCAN single point with band energies, 5 runs (13 atoms, 32 k-points): from 9 s (bands at 55 k-points) to 28 s (bands at 320 k-points) on 16 vCPUs (Intel Xeon), summing to 90 s.", "r²SCAN single point with band energies (13 atoms, 32 k-points, bands at 1 k-point): 7 s on 4 vCPUs (AMD EPYC).", "BoltzTraP2, band interpolation and Boltzmann transport (13 atoms, 2 bands, 560 irreducible k-points): 6 s on 4 vCPUs (AMD EPYC).", "Together these used 25 vCPU-minutes."]}}